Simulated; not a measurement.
{"formula": "FeThBr6", "space_group": "C2/c", "property": "band gap", "method": {"name": "HSE06, without phonons or spin–orbit coupling, but for the values that name the coupling", "program": "dft", "known_error": "In our tests on 44 magnetic insulators of 3d metals, HSE06 missed the measured gap, mostly an edge of absorption, by 0.7 eV on average, and was usually too wide."}, "notes": ["HSE06's band edges were sought on its k-mesh, at points where the ground state's bands lie at or near their edges, and where its own levels pointed to a narrower gap. So a place that symmetry doesn't fix is usually taken from those bands, and is only rough.", "Excitations within a partly filled d shell can absorb light far below this gap.", "That is with the moments along c, and is only an estimate, since a magnet's band edges may be other states in the two methods.", "Coordinates of k are in the reciprocal axes of the conventional cell.", "The remaining notes are on the crystal's structure and ground state.", "The crystal's structure is within 0.1 Å of space group P-31c.", "r²SCAN+U+rVV10 can choose the wrong magnetic order, or give one to a crystal that really has none.", "With a U, an order of the d orbitals can distort a crystal far more than it really does."], "structure": {"cell": {"a": 6.874, "b": 11.857, "c": 12.766, "beta": 90.17}, "sites": [["Fe", "4e", 0, 0.0011, 0.25], ["Th", "4e", 0, 0.6636, 0.25], ["Br", "8f", 0.1527, 0.1574, 0.1276], ["Br", "8f", 0.1548, 0.156, 0.6284], ["Br", "8f", 0.1863, 0.4999, 0.6239]], "relaxed_in": "r²SCAN+U+rVV10 (U = 2.5 eV on Fe)", "starting_structure": "a guess, made by putting other elements into a structure that a learned potential had relaxed, and scaling its cell"}, "values": {"band_gap_eV": 3.66, "gap_type": "indirect, but nearly direct", "valence_top_at": "near k = (0.45, 0.02, 0.27)", "conduction_bottom_at": "zone-boundary point k = (0, 1, 0)", "least_direct_gap_eV": 3.68, "least_direct_gap_at": "near k = (0.56, 0.11, 0.22)", "band_gap_with_spin_orbit_eV": 3.64, "sizes_of_the_largest_moments_within_atomic_spheres_μB": {"Fe": 3.65}}, "ground_state": {"method": "r²SCAN+U+rVV10", "program": "dft", "energy_above_hull_meV_per_atom": 51, "band_gap_eV": 3.03, "band_gap_with_spin_orbit_eV": 3.01, "magnetic_order": "antiferromagnetic"}, "notes_on_the_results": {"notes": ["The gap with spin–orbit coupling is HSE06's, less the 0.02 eV that the coupling takes from the gap in r²SCAN+U+rVV10 on this structure.", "The remaining notes are on the crystal's structure and ground state.", "The crystal's relaxation began in space group P-31c with 16 atoms in the primitive cell, and didn't keep that symmetry."]}, "run_times": {"this_property": ["HSE06 single point with band energies (16 atoms, 12 k-points, bands at 6 k-points, spin-polarised): 3.3 min on 16 vCPUs (Intel Xeon)."]}}